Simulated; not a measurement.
{"subject": "Diffusion of one Mn adatom at a close-packed step of Ta(110)", "series": ["Adatoms at a close-packed step of Ta(110), in which the adatom changes", "Mn adatoms at a close-packed step of metals' bcc (110) faces, in which the substrate's metal changes"], "substrate": "The cell has Ta₈₀ and one adatom, in 11.37 × 12.28 Å at 90°, and is 25.1 Å high. It was cut from the bcc crystal (a = 3.281 Å in PBEsol), with close-packed rows along x, and its lowest 40 atoms are held. The slab is the vicinal (5 4 1) face, whose straight steps have no kinks and lie only four or five rows apart. The clean slab was relaxed in each semilocal method, also from one random shake, which found nothing lower by over 0.02 eV. No other reconstruction was tried, whatever the real face does.", "method": {"PBEsol": "Plane-wave PAW in the DFT code, with a cutoff of 420 eV (the middle of a smooth one), 3 × 3 k-points centred on Γ, Gaussian smearing of 0.15 eV extrapolated to zero, and a dipole correction. Spin is collinear, with a free moment. Each site and saddle is converged to 0.03 eV/Å on DFT's own forces, and each saddle's DFT curvature along its path is negative or nearly zero, unless a doubt says otherwise. Forces had an SCF tolerance of 1e-6 eV an atom, which is looser than the default. Each energy had the default, and the program's search for lower electronic states. In a magnetic slab that search keeps the order of the slab's moments.", "r²SCAN+rVV10": "Converged in the same way at its own lattice constant (+0.4%), with a cutoff of 510 eV. Its points began at PBEsol's, and it had no search of its own for other sites or paths.", "RPBE": "Converged in the same way at its own lattice constant (+1.8%), with a cutoff of 420 eV. Its points began at PBEsol's, and it had no search of its own for other sites or paths.", "search": "The learned potential PET-OMat-S v1.0.0, corrected to this case's 91 PBEsol points, proposed the structures. From 26 unlike places it found 4 sites and traced 5 paths between sites, and 1 exchange with one surface atom, of which DFT followed the lowest if it came within about 0.6 eV of the hops. Every energy here is DFT's, but which sites a saddle joins, and the stability of each point in other directions, rest on that corrected potential.", "left_out": "The energies have no zero-point or thermal part, and no spin–orbit coupling. The cell is neutral, and the surface has no defects but those named."}, "known_errors": ["Against 5 measured barriers along steps, r²SCAN+rVV10's median error is 35% (0.27 eV), and against 10 measured Ehrlich–Schwoebel barriers it is 0.15 eV (120% of their mean size), with 0.68 eV the worst. PBEsol's are 39% and 136%, and RPBE's 30% and 98%. Always guessing the median measured value would err by 18% and 0.05 eV (44%), so both miss our marks. It was noticed afterwards that one measured descent probably counts from a trap at the step's brink. Counted so, r²SCAN+rVV10's median error falls to 0.10 eV (85%), which still misses. Real steps have kinks, at which descent can be easier. On flat faces, mostly of metals, r²SCAN+rVV10's barriers have a median error of 26% against 87 measurements, which misses our mark of 20%.", "Against 26 measured adsorption energies of metal atoms, nearly all on metals, r²SCAN+rVV10's median error is 26% (0.53 eV; always guessing the measured median gives 15%), and it binds too strongly in 21. That misses our mark of 10%.", "A harder search from other starts, begun on another potential, was made for 7 random cases of this sort (1 slower one had not ended, and may do worse). It changed none of 27 barriers by over 0.03 eV, and 1 more had a value in only one of the searches. Rearranged structures are only met by chance, and it met one over 0.1 eV below the usual search's lowest in none of those cases.", "In 4 random cases at steps, one more layer with a finer k-mesh and more vacuum changed barriers by a mean of 0.02 eV (4% of their mean size) and at most 0.05 eV, and adsorption energies by a mean of 0.01 eV (1% or less of their mean size) and at most 0.01 eV. It changed one case's Ehrlich–Schwoebel barriers by more, from +0.09 to -0.06 eV by a hop, and from -0.07 to -0.16 by exchange. Wider terraces weren't tried. "], "meanings": "An adsorption energy is from the clean slab and the free atom, and is negative where the atom binds. The terrace's hop runs along the step, between the first and second rows behind the edge's own. A barrier for descending counts from the lowest site at the brink, or from the terrace's if the brink has none. An Ehrlich–Schwoebel barrier is the descent's saddle less that of the terrace's hop. In an exchange the adatom takes the place of an atom of the edge, and pushes it out to the step's foot. Exchange on the terrace and along the foot isn't covered, though on some (100) faces it is the terrace's easier move.", "doubts": ["Some of these results are doubtful; see the notes after them."], "energies_eV": {"barrier for hopping on the terrace": {"PBEsol": 0.361, "r²SCAN+rVV10": 0.287, "RPBE": 0.313}, "barrier for hopping along the step's foot": {"PBEsol": 0.441, "r²SCAN+rVV10": 0.295, "RPBE": 0.339}, "barrier for descending by a hop": {"PBEsol": 1.04, "r²SCAN+rVV10": 0.864, "RPBE": 0.817}, "Ehrlich–Schwoebel barrier, by a hop": {"PBEsol": 0.716, "RPBE": 0.561}, "barrier for descending by exchange": {"PBEsol": 0.441, "r²SCAN+rVV10": 0.821, "RPBE": 0.693}, "Ehrlich–Schwoebel barrier, by exchange": {"PBEsol": 0.116, "RPBE": 0.437}, "adsorption energy at the step's foot": {"PBEsol": -4.414, "r²SCAN+rVV10": -3.921, "RPBE": -3.422}}, "agreement_between_methods": ["The barrier for hopping along the step's foot spans 0.146 eV among these 3 methods, or 41% of their mean size.", "The adsorption energy at the step's foot spans 0.992 eV among these 3 methods, or 25% of their mean size.", "Of descent by a hop and descent by exchange, descent by exchange is lower in PBEsol, r²SCAN+rVV10 and RPBE.", "They agree on the sign of each energy that more than one of them gives."], "rates_per_second": {"about": "At 25, 100, 250 and 400 °C, for crossing one copy of that saddle from the site that its barrier counts from, by transition-state theory with no tunnelling or recrossing. Every method takes PBEsol's prefactors, which treat the adatom alone, on a held slab, as a quantum harmonic oscillator. The prefactors haven't been checked against measurements, and an error of 0.1 eV in a barrier changes a rate 49-fold at 25 °C and 5.6-fold at 400 °C.", "hopping on the terrace": {"prefactor": "2.5e12, 2.5e12, 2.5e12, 2.5e12 (from vibrations of 2.2, 3.6 and 4.8 THz at the site, and 3.2 and 4.8 THz across the saddle)", "PBEsol": "2.0e6, 3.3e7, 8.2e8, 4.9e9", "r²SCAN+rVV10": "3.5e7, 3.3e8, 4.2e9, 1.8e10", "RPBE": "1.3e7, 1.5e8, 2.4e9, 1.1e10", "fastest_over_slowest": "18, 10, 5.2, 3.6"}, "hopping along the step's foot": {"prefactor": "3.6e12, 3.6e12, 3.5e12, 3.5e12 (from vibrations of 3.0, 3.7 and 4.7 THz at the site, and 3.5 and 4.2 THz across the saddle)", "PBEsol": "1.3e5, 3.9e6, 2.0e8, 1.8e9", "r²SCAN+rVV10": "3.7e7, 3.7e8, 5.1e9, 2.2e10", "RPBE": "6.7e6, 9.4e7, 1.9e9, 1.0e10", "fastest_over_slowest": "2.9e2, 94, 25, 12"}, "descending by a hop": {"prefactor": "2.6e12, 2.6e12, 2.6e12, 2.6e12 (from vibrations of 2.4, 3.4 and 4.2 THz at the site, and 2.9 and 4.7 THz across the saddle)", "PBEsol": "6.8e-6, 2.3e-2, 2.5e2, 4.2e4", "r²SCAN+rVV10": "6.4e-3, 5.5e0, 1.2e4, 8.8e5", "RPBE": "4.0e-2, 2.4e1, 3.5e4, 2.0e6", "fastest_over_slowest": "5.9e3, 1.0e3, 1.4e2, 47"}, "descending by exchange": {"prefactor": "2.5e12, 2.5e12, 2.5e12, 2.5e12 (assumed to be that for hopping on the terrace, so these rates may be tenfold off or more)", "PBEsol": "8.7e4, 2.7e6, 1.4e8, 1.2e9", "r²SCAN+rVV10": "3.3e-2, 2.0e1, 3.0e4, 1.8e6", "RPBE": "4.8e0, 1.1e3, 5.2e5, 1.6e7", "fastest_over_slowest": "2.7e6, 1.4e5, 4.6e3, 7.0e2"}}, "sites_and_saddles_in_PBEsol": {"terrace site": {"nearest_neighbours_A": "1 Ta at 2.53, 1 Ta at 2.54, 1 Ta at 2.88, 1 Ta at 2.94", "distance_beyond_the_edge's_row_A": -3.91, "height_over_the_edge's_row_A": 1.94, "most_displaced_atom_of_the_slab": "Ta, by 0.11 Å", "adatom's_Bader_charge_e": -0.17, "adatom's_Hirshfeld_moment_muB": 3.49, "cell's_moment_muB": 3.16, "change_in_the_work_function_eV": -0.25, "atoms_around_the_adatom_A": "Mn 0.00 0.00 0.00; Ta 1.01 0.99 -2.09; Ta -0.96 -1.74 -1.58; Ta -1.83 0.94 -2.02; Ta 1.87 -1.66 -1.54; Ta 0.03 -0.77 -4.03"}, "saddle on the terrace": {"energy_over_the_terrace_site_eV": 0.361, "nearest_neighbours_A": "1 Ta at 2.51, 1 Ta at 2.54", "distance_beyond_the_edge's_row_A": -3.89, "height_over_the_edge's_row_A": 2.07, "most_displaced_atom_of_the_slab": "Ta, by 0.16 Å", "adatom's_Bader_charge_e": -0.07, "adatom's_Hirshfeld_moment_muB": 3.83, "cell's_moment_muB": 3.55, "change_in_the_work_function_eV": -0.29, "adatom's_rough_share_of_the_motion_along_the_path": 0.95, "atoms_around_the_adatom_A": "Mn 0.00 0.00 0.00; Ta -0.44 1.01 -2.26; Ta 0.53 -1.77 -1.74; Ta -2.28 -1.64 -1.65; Ta 2.37 0.90 -2.12; Ta -3.27 0.96 -2.18; Ta 3.36 -1.70 -1.69"}, "site at the brink": {"energy_over_the_terrace_site_eV": 0.036, "nearest_neighbours_A": "1 Ta at 2.41, 1 Ta at 2.49, 1 Ta at 2.83, 1 Ta at 2.84", "distance_beyond_the_edge's_row_A": -1.18, "height_over_the_edge's_row_A": 1.8, "most_displaced_atom_of_the_slab": "Ta, by 0.16 Å", "adatom's_Bader_charge_e": -0.25, "adatom's_Hirshfeld_moment_muB": 2.99, "cell's_moment_muB": 2.41, "change_in_the_work_function_eV": -0.15, "atoms_around_the_adatom_A": "Mn 0.00 0.00 0.00; Ta -0.83 -1.65 -1.54; Ta 1.00 1.09 -2.00; Ta -1.83 1.00 -1.91; Ta 1.97 -1.43 -1.47; Ta 0.06 -0.72 -3.93"}, "saddle of the descent by a hop": {"energy_over_the_terrace_site_eV": 1.076, "nearest_neighbours_A": "1 Ta at 2.60, 1 Ta at 2.61", "distance_beyond_the_edge's_row_A": 1.07, "height_over_the_edge's_row_A": 1.89, "most_displaced_atom_of_the_slab": "Ta, by 0.05 Å", "adatom's_Bader_charge_e": 0.01, "adatom's_Hirshfeld_moment_muB": 4.19, "cell's_moment_muB": 3.87, "change_in_the_work_function_eV": -0.25, "adatom's_rough_share_of_the_motion_along_the_path": 0.97, "atoms_around_the_adatom_A": "Mn 0.00 0.00 0.00; Ta 1.44 0.70 -2.05; Ta -1.43 0.70 -2.07; Ta 0.34 -1.19 -3.80; Ta 0.35 3.22 -2.45; Ta -0.54 1.48 -4.43; Ta -2.51 -1.19 -3.84"}, "saddle of the descent by exchange": {"energy_over_the_terrace_site_eV": 0.477, "nearest_neighbours_A": "1 Ta at 2.22, 2 Ta at 2.48", "distance_beyond_the_edge's_row_A": -0.86, "height_over_the_edge's_row_A": 0.89, "most_displaced_atom_of_the_slab": "Ta, by 1.15 Å, with its neighbours 1 Mn at 2.22, 1 Ta at 2.58, 1 Ta at 2.74, 1 Ta at 2.90 Å", "adatom's_Bader_charge_e": -0.53, "adatom's_Hirshfeld_moment_muB": 1.59, "cell's_moment_muB": 1.5, "change_in_the_work_function_eV": -0.01, "adatom's_rough_share_of_the_motion_along_the_path": 0.57, "atoms_around_the_adatom_A": "Mn 0.00 0.00 0.00; Ta -0.26 -2.13 -0.55; Ta 1.49 1.66 -1.09; Ta -1.46 1.65 -1.15; Ta 2.42 -1.01 -0.67; Ta 0.45 -0.27 -2.86; Ta -3.03 -0.84 -0.75; Ta -2.36 -0.19 -3.14; Ta 1.45 -2.95 -2.53"}, "site at the step's foot": {"nearest_neighbours_A": "1 Ta at 2.42, 1 Ta at 2.64, 1 Ta at 2.69, 1 Ta at 2.74", "distance_beyond_the_edge's_row_A": 2.48, "height_over_the_edge's_row_A": -0.27, "most_displaced_atom_of_the_slab": "Ta, by 0.13 Å", "adatom's_Bader_charge_e": -0.3, "adatom's_Hirshfeld_moment_muB": 2.76, "cell's_moment_muB": 2.09, "change_in_the_work_function_eV": 0.0, "atoms_around_the_adatom_A": "Mn 0.00 0.00 0.00; Ta 1.02 0.65 -2.09; Ta -0.78 2.52 -0.13; Ta -0.83 -2.04 -1.53; Ta -1.86 0.62 -1.91; Ta 1.98 2.36 -0.21; Ta 1.99 -1.99 -1.52; Ta 0.07 3.29 -2.57; Ta 0.07 -1.11 -4.04"}, "saddle along the step's foot": {"energy_over_the_terrace_site_eV": -0.302, "nearest_neighbours_A": "1 Ta at 2.44, 1 Ta at 2.67, 1 Ta at 2.69", "distance_beyond_the_edge's_row_A": 2.6, "height_over_the_edge's_row_A": -0.11, "most_displaced_atom_of_the_slab": "Ta, by 0.14 Å", "adatom's_Bader_charge_e": -0.17, "adatom's_Hirshfeld_moment_muB": 3.37, "cell's_moment_muB": 2.78, "change_in_the_work_function_eV": -0.03, "adatom's_rough_share_of_the_motion_along_the_path": 0.93, "atoms_around_the_adatom_A": "Mn 0.00 0.00 0.00; Ta -0.42 0.76 -2.28; Ta 0.63 2.57 -0.35; Ta 0.64 -1.95 -1.74; Ta 2.41 0.69 -2.07; Ta -2.14 2.53 -0.36; Ta -2.18 -1.91 -1.67; Ta -3.26 0.71 -2.16"}}, "clean_surface": {"work_function_eV": {"PBEsol": 4.48, "r²SCAN+rVV10": 4.53, "RPBE": 4.24}, "largest_Hirshfeld_moment_of_an_atom_muB": {"PBEsol": 0.0, "r²SCAN+rVV10": 0.38, "RPBE": 0.0}}, "free_atom": {"moment_muB": {"PBEsol": 5.0, "r²SCAN+rVV10": 5.0, "RPBE": 5.0}}, "notes_on_the_results": {"doubts": ["The methods give the adatom unlike spins at its lowest site, with 2.8 μB in PBEsol, 4.1 μB in r²SCAN+rVV10 and 3.5 μB in RPBE.", "The clean slab is magnetic in r²SCAN+rVV10 (up to 0.38 μB on an atom), but not in PBEsol and RPBE. That magnetism may be an error of the functional, which its values then carry."]}, "run_times": ["r²SCAN+rVV10 relaxation of a bulk metal in the DFT code (1 atoms): 12 s on 8 vCPUs (AMD EPYC).", "r²SCAN+rVV10 relaxation of a clean slab (80 atoms): 391 s on one H100.", "PBEsol relaxation of a bulk metal in the DFT code (1 atoms): 8 s on 8 vCPUs (AMD EPYC).", "PBEsol relaxation of a clean slab, 2 runs (80 atoms): 20 to 40 s each on one H100.", "search for sites and paths on the learned potential PET-OMat-S v1.0.0 (81 atoms): 143 s on 8 vCPUs (AMD EPYC).", "PBEsol single points that steer the search in the DFT code, 7 runs (81 atoms): 14 to 29 s each on one H100.", "search for sites and paths on the learned potential PET-OMat-S v1.0.0, corrected to the DFT points so far, 7 runs (81 atoms): 136 to 697 s each on 8 vCPUs (AMD EPYC, Intel Xeon).", "PBEsol points that settle a minimum, and its search for lower states, in the DFT code, 4 runs (81 atoms): 50 to 83 s each on one H100.", "PBEsol points that settle a saddle, and its search for lower states, in the DFT code, 10 runs (81 atoms): 61 to 225 s each on one H100.", "PBEsol single point of a clean slab, with the search for lower states, in the DFT code (80 atoms): 34 s on one H100.", "PBEsol states of a free atom in the DFT code (1 atoms): 10 s on 8 vCPUs (AMD EPYC).", "PBEsol single points for the adatom's vibrations in the DFT code, 6 runs (81 atoms): 57 to 66 s each on one H100.", "r²SCAN+rVV10 single point of a clean slab, with the search for lower states, in the DFT code (80 atoms): 223 s on one H100.", "r²SCAN+rVV10 states of a free atom in the DFT code (1 atoms): 39 s on 8 vCPUs (AMD EPYC).", "r²SCAN+rVV10 points that settle a minimum, and its search for lower states, in the DFT code, 3 runs (81 atoms): 204 to 246 s each on one H100.", "r²SCAN+rVV10 points that settle a saddle, and its search for lower states, in the DFT code, 4 runs (81 atoms): 312 to 918 s each on one H100.", "RPBE relaxation of a bulk metal in the DFT code (1 atoms): 9 s on 8 vCPUs (AMD EPYC).", "RPBE relaxation of a clean slab, 2 runs (80 atoms): 24 to 44 s each on one H100.", "RPBE single point of a clean slab, with the search for lower states, in the DFT code (80 atoms): 39 s on one H100.", "RPBE states of a free atom in the DFT code (1 atoms): 13 s on 8 vCPUs (AMD EPYC).", "RPBE points that settle a minimum, and its search for lower states, in the DFT code, 3 runs (81 atoms): 63 to 89 s each on one H100.", "RPBE points that settle a saddle, and its search for lower states, in the DFT code, 4 runs (81 atoms): 91 to 277 s each on one H100."]}